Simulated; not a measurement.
{"formula": "Ba3BiSn2O9", "space_group": "P-3m1", "property": "Mössbauer parameters", "of": {"nucleus": "119Sn"}, "method": {"name": "r²SCAN", "program": "dft", "known_error": "In our tests its isomer shifts missed 27 measured ones by 0.12 mm/s on average, and its splittings were typically a quarter off, and too large for tin(II)."}, "notes": ["The parameters are for atoms at rest. Velocities are for the γ ray of 23.87 keV. The splitting has the sign of eQVzz, for the excited level's tabulated quadrupole moment Q of −132 mb (Stone, IAEA, INDC(NDS)-0833, 2021).", "The isomer shift is against CaSnO₃ or SnO₂, from the density at the nucleus by a straight line that is fitted to the measured shifts of 27 sites. How well it ranks similar crystals hasn't been tested.", "Spin–orbit coupling is left out, which can move the gradients at and beside Bi and Sn. In our tests it moved some heavy elements' by next to nothing, and Bi's in Bi₂Se₃ by over half."], "caution": "The crystal's structure or ground state is in some doubt; see the notes after the results.", "structure": {"cell": {"a": 5.958, "c": 7.307}, "sites": [["Ba", "1a", 0, 0, 0], ["Ba", "2d", "1/3", "2/3", 0.3334], ["Bi", "1b", 0, 0, 0.5], ["Sn", "2d", "1/3", "2/3", 0.8413], ["O", "3e", 0.5, 0, 0], ["O", "6i", 0.1723, 0.8277, 0.6735]], "relaxed_in": "r²SCAN", "starting_structure": "a calculated one from the Alexandria database"}, "values": {"sites": {"Sn": {"isomer_shift_mm_per_s": 0.28, "quadrupole_splitting_mm_per_s": 0.04, "Vzz_1e21_V_per_m2": -0.51, "asymmetry": 0, "Vzz_axis": "along c"}}}, "ground_state": {"method": "r²SCAN", "program": "dft", "energy_above_hull_meV_per_atom": 23, "magnetic_order": "none"}, "notes_on_the_results": {"notes": ["By Löwdin's projections, Sn's valence shell holds 0.80 s and 1.50 p electrons, of which the p orbital along the axis of Vzz holds 0.50 electrons, and the two across it 0.50 each on average. These counts move charge from anions to cations, so they compare only between sites with like neighbours, and to about 0.03 electron. In our tests an imbalance of under 0.2 electron followed the gradient poorly. In a few test crystals an s electron was worth about +3.6 mm/s of shift, and a p electron −0.4.", "The remaining notes are on the crystal's structure and ground state.", "The ground state's Fermi level lies about 0.7 eV below a gap of about 1.1 eV, with 1 hole between them for every 15 atoms.", "By the formula's charges, its Bi has a partly filled s shell, so in the real crystal those ions may split into two valences and open a gap. In our tests BaBiO₃, SrBiO₃ and BiO₂ were metals with one Bi site, but had gaps in lower forms with two."]}, "run_times": {"this_property": ["r²SCAN single point with electric field gradients, 2 runs (15 atoms): 7 s (525 k-points) and 15 s (972 k-points) on 16 vCPUs (AMD EPYC).", "r²SCAN single point (15 atoms, 525 k-points): 12 s on 16 vCPUs (AMD EPYC).", "Together these used 9.1 vCPU-minutes."]}}